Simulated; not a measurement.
{"formula": "Pb2InPuBr8", "space_group": "P2/m", "property": "refractive index and optical absorption", "method": {"name": "r²SCAN+rVV10 by independent particles, moved to HSE06's gap, without excitons, local fields, phonons or spin–orbit coupling", "program": "dft", "known_error": "We have no test on magnets, and in our tests on 54 other crystals with direct gaps over 1.2 eV, it missed the refractive index measured below the gap by 3% on average."}, "notes": ["Spin–orbit coupling, which is left out, splits a partly filled f shell, and may change the gap and this spectrum markedly.", "The onsets share the error of HSE06's gap. We have no test on such magnets, and in our tests on four magnetic dioxides of actinides HSE06 missed the measured gap by 0.3 eV on average.", "Coordinates of k are in the reciprocal axes of the conventional cell.", "The remaining notes are on the crystal's structure and ground state.", "A partly filled 5f shell has several states in r²SCAN, and a calculation can end in one that is up to 0.1 eV per atom above the lowest, with another gap and another ranking of the magnetic orders.", "r²SCAN puts the filled 5f levels of plutonium too high and the empty ones too low, so the real gap may be much wider than r²SCAN's, as it was by 1.5 to 2 eV in our tests of three dioxides.", "r²SCAN+rVV10 can choose the wrong magnetic order, or give one to a crystal that really has none."], "caution": "Some of these results are doubtful; see the notes after them.", "values": {"refractive_index_at_long_wavelengths": 2.03, "electronic_permittivity": 4.1, "refractive_index_at_589_nm": 2.11, "refractive_index_at_589_nm_by_polarisation": {"at 21° from c": 2.08, "at 20° from a": 2.11, "along b": 2.14}, "birefringence_at_long_wavelengths": 0.049, "birefringence_at_589_nm": 0.056, "abbe_number": null, "onset_of_direct_absorption_at_1_per_μm_eV": 2.41, "onset_above_band_gap_eV": 0.27, "onset_of_direct_absorption_at_10_per_μm_eV": 4.2, "direct_absorption_at_589_nm_per_μm": 0, "efficiency_of_an_ideal_solar_cell_0.5_μm_thick_by_direct_absorption_percent": 6.4}, "structure": {"cell": {"a": 6.844, "b": 9.074, "c": 7.063, "beta": 90.88}, "sites": [["Pb", "2i", 0, 0.247, 0], ["In", "1g", 0.5, 0, 0.5], ["Pu", "1h", 0.5, 0.5, 0.5], ["Br", "2m", 0.2436, 0, 0.8711], ["Br", "2n", 0.2655, 0.5, 0.841], ["Br", "4o", 0.2439, 0.275, 0.3593]], "relaxed_in": "r²SCAN+rVV10", "starting_structure": "a calculated one from the Alexandria database"}, "ground_state": {"method": "r²SCAN+rVV10", "program": "dft", "energy_above_hull_meV_per_atom": 69, "magnetic_order": "ferromagnetic", "kind_of_order_is_decided_in_this_method": false}, "notes_on_the_results": {"notes": ["Every transition is moved up by 1.35 eV, which makes the least direct gap 2.19 eV, as in HSE06. The band gap in HSE06 is 2.14 eV, and without phonons nothing is absorbed between the two.", "The transition across r²SCAN+rVV10's least direct gap, at the zone-boundary point k = (0, 0.5, 0), is forbidden or nearly so: its Kane energy 2|p|²/m is under 0.01 eV. The first transition at that point whose mean Kane energy is 1 eV or more lies 2.49 eV higher.", "Some polarisation reaches 1 per μm at 2.38 eV, and at 2.81 eV all of them do, a spread of 0.43 eV. The first polarisation lies at 39° from c and the last at 41° from a, 10° apart. In between, the strongest absorption falls back to 0.03 per μm, at 2.70 eV.", "Up to 9 eV, the mean ε₂, smoothed by 0.1 eV, has peaks of 0.23 at 2.9 eV and 7.5 at 6.5 eV.", "The mean index rises by 0.0476 from 656 to 486 nm, for an Abbe number of 23.3, which doesn't count, since the crystal absorbs at or near those wavelengths.", "Sunlight (AM1.5G) offers 11.7 mA/cm² above the band gap of 2.14 eV, of which a film 500 nm thick on a mirror, with no reflection at its front, absorbs 3.8. With only the radiative loss of a perfect absorber with that gap, a film's efficiency would be 6.4%. That is as uncertain as the absorption near the edge.", "The shift exceeds the gap that it corrects, so the strength of the absorption near the edge is uncertain. Where that absorption is strong, the index is uncertain too, even at long wavelengths. In a magnet one shift for all transitions is crude, and those within an ion's own shell, which colour many such crystals, are missing. With Pb and Pu, spin–orbit coupling could lower the edge by anything from almost nothing to about 1.2 eV, and no value from this spectrum is corrected for that. If p, d or f levels of Pb and Pu form a band edge, spin–orbit coupling mixes them, which can brighten a weak or forbidden transition, though not one that parity forbids, and can shrink the spread between polarisations. r²SCAN+rVV10 misplaces the f levels of Pu, so the transitions from or to them are unreliable.", "The remaining notes are on the crystal's structure and ground state.", "The ground state's moments on plutonium are the spins alone, without the orbital moments that spin–orbit coupling brings. The real moments on plutonium, and their order, may be quite different, or they may vanish.", "The magnetic order is undecided, since the lowest states are too close to rank with confidence.", "The gap depends on the order: in r²SCAN+rVV10 and on the same k-points, another state, with opposed spins and no net moment, has a gap that is 0.09 eV wider."]}, "run_times": {"this_property": ["HSE06 single point with band energies (12 atoms, 3×3×3 k-mesh, bands at 8 k-points, spin-polarised): 13 min on 16 vCPUs (Intel Xeon).", "HSE06 single point with band energies (12 atoms, 3×3×3 k-mesh, bands at 8 k-points, spin-polarised): 30 min on 32 vCPUs (Intel Xeon).", "PBEsol+U single point, 3 runs (12 atoms, 8 k-points, spin-polarised): 28 s to 1.7 min each on 4 vCPUs (Intel Xeon), summing to 2.8 min.", "PBEsol+U search for the lowest filling of the orbitals (12 atoms, 8 k-points, spin-polarised, light settings): 4.7 min on 4 vCPUs (Intel Xeon).", "r²SCAN+rVV10 single point with independent-particle optics, 2 runs (12 atoms, 96 k-points, spin-polarised): 2.3 min (1 k-point for the optics, 33 empty bands) and 12 min (87 empty bands, k·p interpolation between the k-points) on 16 vCPUs (Intel Xeon).", "Together these used 24 vCPU-hours."]}}